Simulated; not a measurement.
{"formula": "C24H30N6O6S4", "space_group": "P-1", "property": "refractive index and optical absorption", "method": {"name": "r²SCAN+rVV10 by independent particles, moved to HSE06's gap, without excitons, local fields, phonons or spin–orbit coupling", "program": "dft", "known_error": "In our tests on three crystals of molecules or rare-gas atoms the refractive index was 6 to 9% too high, partly because their relaxed cells are denser than the measured ones."}, "notes": ["Local fields, which are strong in a molecule or a molecular ion, would lower the index most along its bonds, and can halve the birefringence, though they hardly changed a carbonate's.", "The onsets rest on HSE06's gap, which is too narrow in such crystals, and leave out excitons, which lower a real edge and so take back much of that error, or reverse it. In our two tests, that gap lay 0.3 and 0.4 eV above the measured edge of absorption.", "Coordinates of k are in the reciprocal axes of the conventional cell.", "The remaining notes are on the crystal's structure and ground state.", "In a crystal of molecules, the gap in r²SCAN+rVV10 was typically 35 to 45% narrower than by G₀W₀ in our tests."], "values": {"refractive_index_at_long_wavelengths": 1.77, "electronic_permittivity": 3.13, "refractive_index_at_589_nm": 1.83, "refractive_index_at_589_nm_by_polarisation": {"at 9° from b": 1.66, "at 15° from a": 1.84, "at 19° from c": 1.97}, "birefringence_at_long_wavelengths": 0.243, "birefringence_at_589_nm": 0.309, "abbe_number": 16, "onset_of_direct_absorption_at_1_per_μm_eV": 3.59, "onset_above_band_gap_eV": 0.02, "onset_of_direct_absorption_at_10_per_μm_eV": 3.59, "direct_absorption_at_589_nm_per_μm": 0, "efficiency_of_an_ideal_solar_cell_0.5_μm_thick_by_direct_absorption_percent": 0.8}, "structure": {"cell": {"a": 6.058, "b": 7.22, "c": 15.892, "alpha": 96.37, "beta": 92.34, "gamma": 94.37}, "sites": [["C", "2i", 0.0026, 0.4899, 0.4544], ["C", "2i", 0.0371, 0.2532, 0.086], ["C", "2i", 0.1133, 0.4223, 0.316], ["C", "2i", 0.0921, 0.519, 0.7001], ["C", "2i", 0.1679, 0.4283, 0.4036], ["C", "2i", 0.2325, 0.0357, 0.7322], ["C", "2i", 0.2808, 0.9594, 0.6517], ["C", "2i", 0.35, 0.8895, 0.3292], ["C", "2i", 0.3944, 0.1507, 0.7813], ["C", "2i", 0.3955, 0.8129, 0.2486], ["C", "2i", 0.4675, 0.0711, 0.4699], ["C", "2i", 0.4886, -0.0032, 0.6198], ["H", "2i", 0.0313, 0.5351, 0.0838], ["H", "2i", 0.0904, 0.981, 0.091], ["H", "2i", 0.07, 0.0079, 0.7563], ["H", "2i", 0.1777, 0.5103, 0.7603], ["H", "2i", 0.1542, 0.8706, 0.6128], ["H", "2i", 0.2222, 0.3766, 0.2668], ["H", "2i", 0.1879, 0.8582, 0.3535], ["H", "2i", 0.2573, 0.9077, 0.9282], ["H", "2i", 0.276, 0.667, 0.9132], ["H", "2i", 0.2949, 0.4565, 0.0917], ["H", "2i", 0.2689, 0.7246, 0.2097], ["H", "2i", 0.3164, 0.1207, 0.0647], ["H", "2i", 0.3243, 0.39, 0.4288], ["H", "2i", 0.2919, 0.0927, 0.4762], ["H", "2i", 0.4374, 0.7951, 0.5098], ["O", "2i", 0.0954, 0.2299, 0.8895], ["O", "2i", 0.4181, 0.4504, 0.8885], ["O", "2i", 0.455, 0.1516, 0.9441], ["N", "2i", 0.1278, 0.4261, 0.0846], ["N", "2i", 0.1653, 0.1112, 0.0892], ["N", "2i", 0.182, 0.7775, 0.9128], ["S", "2i", 0.2193, 0.4557, 0.6082], ["S", "2i", 0.3369, 0.2523, 0.8835]], "relaxed_in": "r²SCAN+rVV10", "starting_structure": "a measured one from the Crystallography Open Database"}, "ground_state": {"method": "r²SCAN+rVV10", "program": "dft", "energy_above_hull_meV_per_atom": 154, "magnetic_order": "none"}, "notes_on_the_results": {"notes": ["Every transition is moved up by 0.66 eV, which makes the least direct gap 3.59 eV, as in HSE06. The band gap in HSE06 is 3.56 eV, and without phonons nothing is absorbed between the two.", "The transition across r²SCAN+rVV10's least direct gap, at the zone-boundary point k = (0.5, 0, −0.5), is allowed: its Kane energy 2|p|²/m is 1.19 eV, as a mean over polarisations.", "Some polarisation reaches 1 per μm at 3.59 eV, and each has done so by 4.61 eV. But they don't all reach it at once until 4.98 eV.", "Up to 11 eV, the mean ε₂, smoothed by 0.1 eV, has peaks of 2.7 at 3.7 eV, 2.9 at 5.1 eV, 3.0 at 5.9 eV and 1.8 at 7.4 eV."]}, "run_times": {"this_property": ["HSE06 single point with band energies (70 atoms, 16 k-points, bands at 4 k-points): 56 s on 32 vCPUs (Intel Xeon).", "r²SCAN+rVV10 single point with independent-particle optics (70 atoms, 32 k-points, 16-point k-mesh for the optics, 276 bands, k·p interpolation between the k-points): 55 s on 16 vCPUs (Intel Xeon).", "r²SCAN+rVV10 single point with independent-particle optics (70 atoms, 32 k-points, 1 k-point for the optics, 98 empty bands): 38 s on 16 vCPUs (Intel Xeon).", "Together these used 55 vCPU-minutes."]}}